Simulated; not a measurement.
{"material": "amorphous Si₀.₇La₀.₃O₁.₈₅ on 4H-SiC", "family": "amorphous insulators on GaN and silicon carbide", "design": {"channel": "4H-SiC", "host": "Si", "guest": "La", "share": 0.3, "nitrogen": 0}, "what": "one cell of amorphous Si₀.₇La₀.₃O₁.₈₅", "formula": "La12O74Si28", "method": "Quenched from the melt with the learned potential PET-MAD, which also gave the vibrations, and relaxed with its cell in r²SCAN (our DFT code). The gap with vibrations is from one snapshot, so its difference from the gap at rest is noisy. A gap is at Γ. It passes over one filled level for every 20 anions, and up to as many empty ones that are spread over fewer than ten atoms. The optical permittivity is from r²SCAN in VASP.", "check_against_measurements": {"summary": "Barriers for holes were compared with 18 photoemission values from three groups, mostly of simple oxides on GaN. A change of insulator within one group's values was 0.63 eV off, against 1.03 eV for predicting no change, but among the metal oxides alone it was hardly better than predicting no change. Barriers for electrons failed the same check (1.6 eV off, no better than no change), and oxynitrides, the interface's own dipole and the other properties are unchecked.", "properties": {"barrier for holes": {"bar": "missed, with an error in a change of 0.63 eV, where 0.5 was allowed and predicting no change gives 1.03", "least_change_taken_as_resolved": "0.65 eV"}}, "failed": {"barrier for electrons": "an error in a change of 1.63 eV, against a bar of 0.50 and 1.60 for predicting no change"}}, "known_limit": "Against 12 measured cases on GaN and SiC, ten of this method's conduction edges were within about 0.8 eV, as often high as low. MgO's was about 3 eV too low, and that of an oxide of Al and Ti 1.5 eV too high. So a change in the barrier for electrons between insulators was no better than predicting none.", "caveats": ["By our own rule, a cell is partly crystallised if its cations' strongest Bragg peak is over half a perfect crystal's. Glassy ones have 0.15 to 0.4 of it, and some lie between.", "The hybrid's gaps of these glasses can miss those of real films by about 2 eV either way. Silica's is 9.9 eV against a measured 8.9 (Afanas'ev and Stesmans, 2000), and MgO's barriers on GaN are 2.3 eV for holes and 0.1 for electrons, against a measured 1.2 and 2.8 (Supardan and colleagues, 2019)."], "quench_ps": 13.8, "partly_crystallised": false, "density_g_cm3": 3.557, "optical_permittivity_zz": 2.72, "gap_ev": {"r2scan": 4.809, "hse06": 6.174, "dielectric_dependent_pbe0": 8.065, "dielectric_dependent_pbe0_with_vibrations": 8.031}, "cations": {"La": {"anions_around": 6.917, "median_bond_angstrom": 2.556}, "Si": {"anions_around": 4.0, "median_bond_angstrom": 1.627}}, "largest_force_left_ev_angstrom": 0.035, "structure_from_learned_potential": {"lattice_angstrom": [[11.975, 0.0, 0.0], [0.0, 11.975, 0.0], [0.0, 0.0, 11.975]], "sites_fractional": [["O", 0.9753, 0.0317, 0.4528], ["La", 0.1998, 0.5229, 0.9624], ["O", 0.1806, 0.356, 0.5955], ["O", 0.6554, 0.9746, 0.7581], ["Si", 0.5901, 0.7954, 0.9732], ["O", 0.8384, 0.0804, 0.2934], ["Si", 0.6763, 0.9604, 0.1204], ["O", 0.6222, 0.9283, 0.9965], ["Si", 0.2561, 0.4108, 0.2644], ["O", 0.1068, 0.1794, 0.8368], ["O", 0.1398, 0.01, 0.0595], ["Si", 0.4728, 0.4253, 0.8069], ["O", 0.3483, 0.8831, 0.5221], ["Si", 0.3961, 0.7978, 0.6147], ["O", 0.8372, 0.2583, 0.1626], ["O", 0.9213, 0.7698, 0.5476], ["Si", 0.9896, 0.7392, 0.9426], ["Si", 0.075, 0.4057, 0.1739], ["O", 0.4728, 0.3838, 0.6725], ["Si", 0.0813, 0.1027, 0.5003], ["O", 0.3135, 0.7958, 0.721], ["O", 0.1807, 0.5046, 0.1949], ["O", 0.5235, 0.8273, 0.6452], ["O", 0.7744, 0.5235, 0.0514], ["O", 0.3565, 0.4933, 0.8126], ["Si", 0.6266, 0.8466, 0.7306], ["O", 0.6518, 0.5874, 0.6075], ["O", 0.8955, 0.3464, 0.513], ["Si", 0.7463, 0.251, 0.7821], ["O", 0.6134, 0.7672, 0.8427], ["O", 0.9746, 0.4316, 0.2534], ["Si", 0.6302, 0.51, 0.4992], ["O", 0.0055, 0.87, 0.1804], ["O", 0.727, 0.5455, 0.4125], ["O", 0.4954, 0.2459, 0.3218], ["O", 0.5966, 0.9278, 0.2176], ["O", 0.8581, 0.8628, 0.3354], ["La", 0.2712, 0.5198, 0.6391], ["Si", 0.222, 0.9065, 0.4715], ["O", 0.5002, 0.2966, 0.0959], ["O", 0.7694, 0.9717, 0.4897], ["Si", 0.0461, 0.7368, 0.5123], ["Si", 0.5049, 0.3416, 0.229], ["O", 0.1729, 0.3087, 0.2181], ["La", 0.9699, 0.3364, 0.6714], ["La", 0.7396, 0.5782, 0.7805], ["Si", 0.4482, 0.6506, 0.4281], ["O", 0.8396, 0.179, 0.7181], ["O", 0.7129, 0.0913, 0.1117], ["O", 0.3152, 0.8469, 0.1458], ["O", 0.7915, 0.3777, 0.7928], ["La", 0.5372, 0.0908, 0.8688], ["O", 0.352, 0.6645, 0.3378], ["O", 0.9839, 0.8718, 0.9711], ["Si", 0.2027, 0.3062, 0.4726], ["La", 0.1613, 0.1921, 0.0183], ["O", 0.097, 0.2246, 0.4422], ["O", 0.7054, 0.2056, 0.903], ["O", 0.4258, 0.0521, 0.3873], ["La", 0.707, 0.3493, 0.0433], ["La", 0.4314, 0.8843, 0.3029], ["O", 0.3872, 0.4128, 0.2395], ["Si", 0.8363, 0.1251, 0.1635], ["Si", 0.5611, 0.2991, 0.6084], ["O", 0.1289, 0.8417, 0.5433], ["O", 0.6281, 0.2376, 0.7086], ["O", 0.065, 0.6675, 0.0251], ["O", 0.0625, 0.3825, 0.0434], ["O", 0.1965, 0.0377, 0.4862], ["O", 0.2094, 0.9928, 0.7631], ["O", 0.503, 0.5265, 0.4482], ["O", 0.8505, 0.6979, 0.1777], ["Si", 0.2992, 0.9023, 0.8097], ["La", 0.7406, 0.7458, 0.4823], ["O", 0.2925, 0.6577, 0.051], ["O", 0.2276, 0.8736, 0.344], ["O", 0.0633, 0.1236, 0.6336], ["O", 0.9182, 0.5455, 0.7074], ["O", 0.5047, 0.2014, 0.5376], ["Si", 0.0323, 0.6115, 0.7268], ["O", 0.3906, 0.6722, 0.5585], ["La", 0.1775, 0.7178, 0.2341], ["La", 0.8205, 0.3788, 0.3487], ["O", 0.8568, 0.6959, 0.9498], ["Si", 0.3317, 0.784, 0.0295], ["O", 0.5827, 0.4871, 0.8483], ["Si", 0.7881, 0.6544, 0.0619], ["O", 0.992, 0.9889, 0.7847], ["O", 0.6277, 0.3932, 0.2292], ["O", 0.2245, 0.4198, 0.3966], ["O", 0.9381, 0.0676, 0.092], ["Si", 0.4028, 0.2797, 0.9992], ["O", 0.3699, 0.1508, 0.989], ["O", 0.419, 0.9611, 0.8174], ["Si", 0.4337, 0.1774, 0.4226], ["O", 0.1252, 0.5233, 0.7745], ["O", 0.7963, 0.8969, 0.1261], ["O", 0.4629, 0.7786, 0.9982], ["O", 0.3156, 0.2377, 0.4515], ["Si", 0.8582, 0.9909, 0.3934], ["O", 0.02, 0.7182, 0.8104], ["O", 0.0929, 0.6422, 0.6068], ["La", 0.8471, 0.9794, 0.6754], ["O", 0.5441, 0.7444, 0.4138], ["O", 0.0658, 0.6918, 0.389], ["Si", 0.0206, 0.9566, 0.0706], ["O", 0.6662, 0.7153, 0.0499], ["O", 0.295, 0.3547, 0.0151], ["O", 0.6392, 0.3754, 0.5274], ["Si", 0.0952, 0.0684, 0.7611], ["O", 0.2641, 0.841, 0.9251], ["O", 0.4679, 0.3076, 0.8808], ["Si", 0.8787, 0.8275, 0.2062], ["O", 0.7384, 0.7953, 0.6751]]}, "structure_after_r2scan": {"lattice_angstrom": [[12.034, 0.242, -0.367], [0.242, 11.881, -0.074], [-0.367, -0.074, 11.894]], "sites_fractional": [["O", 0.9783, 0.0405, 0.4354], ["La", 0.1941, 0.5236, 0.964], ["O", 0.1889, 0.3591, 0.5968], ["O", 0.666, 0.9685, 0.7751], ["Si", 0.583, 0.7737, 0.9712], ["O", 0.8165, 0.0774, 0.289], ["Si", 0.6647, 0.9422, 0.13], ["O", 0.5969, 0.906, 0.0107], ["Si", 0.2513, 0.4173, 0.2679], ["O", 0.1055, 0.1831, 0.8297], ["O", 0.1139, 0.0159, 0.0588], ["Si", 0.4774, 0.429, 0.818], ["O", 0.3513, 0.8845, 0.5172], ["Si", 0.4027, 0.7995, 0.6135], ["O", 0.7989, 0.2557, 0.1635], ["O", 0.9261, 0.7804, 0.5437], ["Si", 0.9764, 0.7454, 0.9325], ["Si", 0.0712, 0.4017, 0.1677], ["O", 0.4771, 0.3873, 0.6831], ["Si", 0.0809, 0.1114, 0.4902], ["O", 0.3244, 0.8016, 0.7185], ["O", 0.1676, 0.5078, 0.193], ["O", 0.529, 0.8326, 0.6453], ["O", 0.7958, 0.5155, 0.0422], ["O", 0.3602, 0.4996, 0.821], ["Si", 0.6342, 0.8432, 0.736], ["O", 0.6498, 0.5901, 0.6134], ["O", 0.8936, 0.3208, 0.513], ["Si", 0.7561, 0.247, 0.7946], ["O", 0.6187, 0.7582, 0.8421], ["O", 0.9712, 0.4156, 0.2452], ["Si", 0.6327, 0.5064, 0.5067], ["O", 0.999, 0.8714, 0.173], ["O", 0.7293, 0.5389, 0.4253], ["O", 0.5036, 0.2607, 0.3364], ["O", 0.609, 0.9089, 0.2388], ["O", 0.8619, 0.8626, 0.3343], ["La", 0.2709, 0.5254, 0.6428], ["Si", 0.2228, 0.9103, 0.464], ["O", 0.4933, 0.295, 0.1104], ["O", 0.7794, 0.9772, 0.4926], ["Si", 0.0478, 0.7438, 0.5039], ["Si", 0.5017, 0.353, 0.2393], ["O", 0.1778, 0.31, 0.217], ["La", 0.9698, 0.327, 0.6779], ["La", 0.7477, 0.5707, 0.7842], ["Si", 0.4478, 0.6476, 0.4294], ["O", 0.8483, 0.1679, 0.7367], ["O", 0.6836, 0.076, 0.106], ["O", 0.3404, 0.8532, 0.1377], ["O", 0.7994, 0.3745, 0.7908], ["La", 0.5552, 0.0851, 0.8898], ["O", 0.3481, 0.6645, 0.3369], ["O", 0.9605, 0.8801, 0.9587], ["Si", 0.2038, 0.3122, 0.4709], ["La", 0.1687, 0.1875, 0.0149], ["O", 0.0987, 0.2333, 0.4344], ["O", 0.7181, 0.2142, 0.9179], ["O", 0.4337, 0.0618, 0.3816], ["La", 0.6805, 0.371, 0.0409], ["La", 0.4354, 0.888, 0.3083], ["O", 0.3801, 0.4221, 0.2451], ["Si", 0.8054, 0.1221, 0.1585], ["Si", 0.5651, 0.2998, 0.62], ["O", 0.1362, 0.8433, 0.5334], ["O", 0.6351, 0.2339, 0.7205], ["O", 0.0606, 0.6764, 0.0156], ["O", 0.0621, 0.3783, 0.0352], ["O", 0.197, 0.0427, 0.4823], ["O", 0.2315, 0.0091, 0.7565], ["O", 0.5055, 0.5216, 0.447], ["O", 0.8623, 0.6908, 0.177], ["Si", 0.3146, 0.9091, 0.8092], ["La", 0.742, 0.7427, 0.483], ["O", 0.2815, 0.6654, 0.0536], ["O", 0.2268, 0.8819, 0.3338], ["O", 0.0666, 0.1307, 0.6246], ["O", 0.9174, 0.5434, 0.6896], ["O", 0.5045, 0.2042, 0.5473], ["Si", 0.0257, 0.6153, 0.7156], ["O", 0.3954, 0.6712, 0.5594], ["La", 0.1772, 0.7262, 0.2264], ["La", 0.8228, 0.3726, 0.3473], ["O", 0.8491, 0.6973, 0.9456], ["Si", 0.3374, 0.7812, 0.024], ["O", 0.5901, 0.4856, 0.8635], ["Si", 0.7963, 0.6475, 0.0595], ["O", 0.0205, 0.9785, 0.7668], ["O", 0.6173, 0.4128, 0.2343], ["O", 0.2191, 0.4295, 0.3991], ["O", 0.9064, 0.0667, 0.0878], ["Si", 0.4035, 0.2787, 0.003], ["O", 0.3763, 0.1491, 0.9862], ["O", 0.4362, 0.9575, 0.8278], ["Si", 0.4385, 0.1864, 0.4246], ["O", 0.1242, 0.5322, 0.7735], ["O", 0.7883, 0.885, 0.1218], ["O", 0.4587, 0.74, 0.9802], ["O", 0.3166, 0.2442, 0.4436], ["Si", 0.8569, 0.993, 0.3911], ["O", 0.9977, 0.7227, 0.7988], ["O", 0.0915, 0.6466, 0.6021], ["La", 0.8545, 0.9696, 0.6832], ["O", 0.5431, 0.7384, 0.4184], ["O", 0.0619, 0.6992, 0.3785], ["Si", 0.9971, 0.9625, 0.065], ["O", 0.6667, 0.6962, 0.0518], ["O", 0.2926, 0.3536, 0.0113], ["O", 0.6423, 0.3735, 0.5438], ["Si", 0.1078, 0.0716, 0.7499], ["O", 0.2713, 0.8506, 0.9201], ["O", 0.4769, 0.3127, 0.8959], ["Si", 0.8803, 0.8233, 0.206], ["O", 0.7435, 0.7911, 0.678]]}, "run_times": ["r²SCAN and HSE06 on the channel's crystal in our DFT code (8 atoms): 8 s on 16 vCPUs (Intel Xeon).", "melt, quench and vibrations of the glass with PET-MAD, 6 runs (114 atoms): 1,766 to 1,977 s each on 4 vCPUs (AMD EPYC).", "r²SCAN relaxation of the glass in our DFT code, 6 runs (114 atoms): 134 to 541 s each on 16 vCPUs (AMD EPYC, Intel Xeon).", "levels of the glass in our DFT code, once with HSE06 and twice with dielectric-dependent PBE0, 6 runs (114 atoms): 305 to 503 s each on 16 vCPUs (AMD EPYC, Intel Xeon).", "melt and quench of the insulator on the channel with PET-MAD, 10 runs (277 atoms): 1,100 to 1,581 s each on 16 vCPUs (AMD EPYC).", "r²SCAN relaxation of the stack in our DFT code, 10 runs (373 atoms): 198 to 495 s each on 16 vCPUs (AMD EPYC, Intel Xeon)."]}